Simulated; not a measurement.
{"formula": "La2Au4ZnBi", "space_group": "P-3m1", "property": "relaxed structure and formation energy", "method": {"name": "r²SCAN", "program": "dft", "known_error": "On alloys and other crystals with few anions or none in our tests, it missed measured formation enthalpies by 0.05 eV per atom and volumes by 1.5% on average. Its competing phases and elements may have used any of our builds. Put on one zero, their energies agreed within 0.13 meV per atom in nine of ten, but about one magnetic run in fifty ended in another state."}, "notes": ["A learned potential took the relaxation's first steps, and DFT finished it. No distortion of lower symmetry was looked for, except any that an order of spins or orbitals brings, so the crystal may be unstable against one.", "The values with spin–orbit coupling rest on a further run, with no atom moved. All the others leave it out.", "The hull is built from a list of measured and predicted phases of these elements, in the same method. Most of those were relaxed by a learned potential and then loosely by DFT, which in a few left the potential's cell as it was.", "In our tests the cohesive energies of 22 transition metals missed by 0.4 eV per atom on average, and a compound carries its elements' errors in proportion.", "Without spin–orbit coupling, which lowers free atoms of Tl, Pb, Bi and Po, the cohesive energy is too high.", "The states at the Fermi level are averaged over about 0.1 eV.", "A label such as Au1 counts that element's sites, in the structure's order.", "Our list of phases has no other structure of this formula, so none was compared."], "values": {"formation_energy_eV_per_atom": -0.734, "energy_above_hull_meV_per_atom": 68, "cohesive_energy_eV_per_atom": 3.9, "band_gap_eV": 0.0, "states_at_fermi_level_per_eV_per_atom": 0.37, "unenhanced_sommerfeld_coefficient_mJ_per_K2_per_mol_of_atoms": 0.88, "density_g_per_cm3": 11.57, "volume_Å3_per_atom": 24.03, "magnetic_order": "none", "formation_energy_with_spin_orbit_eV_per_atom": -0.732, "band_gap_with_spin_orbit_eV": 0.0, "states_at_fermi_level_with_spin_orbit_per_eV_per_atom": 0.32, "dimensions_of_bonding": 3, "is_polar": false, "nearest_neighbours_Å": {"Au–Zn": 2.84, "Au–Au": 2.96, "La–Au": 3.01, "Au–Bi": 3.02}, "neighbours": {"La": "8 Au (7 at 3.01 to 3.27 and 1 at 3.70 Å), 3 Zn at 3.66 Å and 3 Bi at 3.69 Å", "Au1": "1 Au at 2.96 Å, 4 La (3 at 3.01 and 1 at 3.70 Å) and 3 Bi at 3.02 Å", "Au2": "3 Zn at 2.84 Å, 4 Au (1 at 2.96 and 3 at 3.06 Å) and 4 La (1 at 3.08 and 3 at 3.27 Å)", "Zn": "6 Au at 2.84 Å and 6 La at 3.66 Å [distorted icosahedron]", "Bi": "6 Au at 3.02 Å and 6 La at 3.69 Å"}, "lowest_mixture_of_other_formulas": [{"formula": "La2Au6Zn3", "space_group": "R-3c", "share_of_atoms": 0.458, "formation_energy_eV_per_atom": -0.661, "structure_is_by_analogy": true}, {"formula": "LaAu3", "space_group": "P2_1/m", "share_of_atoms": 0.25, "formation_energy_eV_per_atom": -0.774, "structure_is_from": "our own calculations"}, {"formula": "La3Au3Bi4", "space_group": "I-43d", "share_of_atoms": 0.208, "formation_energy_eV_per_atom": -0.942, "structure_is_from": "the Materials Project"}, {"formula": "LaBi", "space_group": "Fm-3m", "share_of_atoms": 0.083, "formation_energy_eV_per_atom": -1.312, "structure_is_from": "the Materials Project"}], "energy_above_that_mixture_meV_per_atom": 68}, "structure": {"cell": {"a": 4.775, "c": 9.738}, "sites": [["La", "2d", "1/3", "2/3", 0.248], ["Au", "2d", "1/3", "2/3", 0.6276], ["Au", "2d", "1/3", "2/3", 0.9319], ["Zn", "1a", 0, 0, 0], ["Bi", "1b", 0, 0, 0.5]], "relaxed_in": "r²SCAN", "before_relaxation": {"source": "a calculated one from the Open Quantum Materials Database", "space_group": "P-3m1", "cell": {"a": 4.831, "c": 9.671}, "sites": [["La", "2d", "1/3", "2/3", 0.2485], ["Au", "2d", "1/3", "2/3", 0.624], ["Au", "2d", "1/3", "2/3", 0.9285], ["Zn", "1a", 0, 0, 0], ["Bi", "1b", 0, 0, 0.5]]}}, "notes_on_the_results": {"notes": ["The formation energy is relative to double hcp La, fcc Au, hcp Zn and rhombohedral Bi.", "No lower state came from starting with parallel spins."]}, "run_times": {"relaxation_and_ground_state": ["The learned potential PET-MAD, first guess at the structure, which DFT may not use (8 atoms): 14 s on 4 vCPUs (AMD EPYC).", "r²SCAN single point, 5 runs (8 atoms): from 9 s (243 k-points, light settings) to 17 s (540 k-points) on 4 vCPUs (AMD EPYC), summing to 64 s.", "r²SCAN relaxation, 2 runs (8 atoms, 4 steps): 6 s (243 k-points) and 12 s (540 k-points) on 16 vCPUs (AMD EPYC).", "r²SCAN single point with band energies (8 atoms, 243 k-points, bands at 153 k-points): 10 s on 16 vCPUs (AMD EPYC).", "r²SCAN single point with density of states (8 atoms, 108 k-points, 864-point k-mesh for the density of states): 15 s on 4 vCPUs (AMD EPYC).", "r²SCAN+SOC single point with density of states (8 atoms, 108 k-points, 864-point k-mesh for the density of states): 18 s on 16 vCPUs (Intel Xeon).", "Together these used 18 vCPU-minutes."]}}